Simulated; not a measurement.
{"formula": "La2Pd3Zn5", "space_group": "Ibam", "property": "Bader charges", "method": {"name": "r²SCAN, with Bader's analysis of the density", "program": "our DFT code", "known_error": "In our tests on over 100 crystals, our DFT code's and VASP's mean charges of an element differed by 0.01 e in the median, and by about 0.3 e at most, in perchlorates, where our DFT code's match a calculation with all the electrons."}, "notes": ["Sites are numbered by element in the order of the structure's list, and are given only where an element's atoms differ by 0.05 e or more.", "A Bader charge is not an oxidation state: in a salt it's usually smaller, and in an alloy it also counts how the atoms share the space.", "Our own script averages the atoms' charges, and gives any maximum of the density on a bond between two like atoms of a non-metal or metalloid to those atoms.", "Electrons between the atoms, as in an electride, count as an atom's unless the density has a maximum there."], "values": {"mean_charges_e": {"La": 1.59, "Pd": -0.98, "Zn": -0.04}, "charges_of_unlike_sites_e": {"Pd1": -0.84, "Pd2": -1.06, "Zn1": 0.14, "Zn2": -0.07, "Zn3": -0.12}, "mean_basin_volumes_Å3": {"La": 22.3, "Pd": 22.6, "Zn": 16.2}}, "structure": {"cell": {"a": 10.512, "b": 12.106, "c": 6.072}, "sites": [["La", "8j", 0.2285, 0.1253, 0], ["Pd", "4a", 0, 0, 0.25], ["Pd", "8j", 0.1532, 0.3882, 0], ["Zn", "4b", 0.5, 0, 0.25], ["Zn", "8g", 0, 0.2804, 0.25], ["Zn", "8j", 0.1079, 0.8592, 0]], "relaxed_in": "r²SCAN", "starting_structure": "a calculated one from the Alexandria database"}, "ground_state": {"method": "r²SCAN", "program": "our DFT code", "energy_above_hull_meV_per_atom": 32, "magnetic_order": "none"}, "run_times": {"this_property": ["Our DFT code, r²SCAN single point with Bader charges (20 atoms, 256 k-points): 53 s on 16 vCPUs (Intel Xeon)."]}}